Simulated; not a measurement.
{"material": "amorphous Ga₀.₉Be₀.₁O₁.₀₅N₀.₂₆ on GaN", "family": "amorphous insulators on GaN and silicon carbide", "design": {"channel": "GaN", "host": "Ga", "guest": "Be", "share": 0.1, "nitrogen": 0.2}, "what": "one cell of amorphous Ga₀.₉Be₀.₁O₁.₀₅N₀.₂₆", "formula": "Be6Ga51N15O60", "method": "Quenched from the melt with the learned potential PET-MAD, which also gave the vibrations, and relaxed with its cell in r²SCAN (our DFT code). The gap with vibrations is from one snapshot, so its difference from the gap at rest is noisy. A gap is at Γ. It passes over one filled level for every 20 anions, and up to as many empty ones that are spread over fewer than ten atoms. The optical permittivity is from r²SCAN in VASP.", "check_against_measurements": {"summary": "Barriers for holes were compared with 18 photoemission values from three groups, mostly of simple oxides on GaN. A change of insulator within one group's values was 0.63 eV off, against 1.03 eV for predicting no change, but among the metal oxides alone it was hardly better than predicting no change. Barriers for electrons failed the same check (1.6 eV off, no better than no change), and oxynitrides, the interface's own dipole and the other properties are unchecked.", "properties": {"barrier for holes": {"bar": "missed, with an error in a change of 0.63 eV, where 0.5 was allowed and predicting no change gives 1.03", "least_change_taken_as_resolved": "0.65 eV"}}, "failed": {"barrier for electrons": "an error in a change of 1.63 eV, against a bar of 0.50 and 1.60 for predicting no change"}}, "known_limit": "Against 12 measured cases on GaN and SiC, ten of this method's conduction edges were within about 0.8 eV, as often high as low. MgO's was about 3 eV too low, and that of an oxide of Al and Ti 1.5 eV too high. So a change in the barrier for electrons between insulators was no better than predicting none.", "caveats": ["By our own rule, a cell is partly crystallised if its cations' strongest Bragg peak is over half a perfect crystal's. Glassy ones have 0.15 to 0.4 of it, and some lie between.", "The hybrid's gaps of these glasses can miss those of real films by about 2 eV either way. Silica's is 9.9 eV against a measured 8.9 (Afanas'ev and Stesmans, 2000), and MgO's barriers on GaN are 2.3 eV for holes and 0.1 for electrons, against a measured 1.2 and 2.8 (Supardan and colleagues, 2019)."], "quench_ps": 15.3, "partly_crystallised": false, "density_g_cm3": 4.744, "optical_permittivity_zz": 3.669, "gap_ev": {"r2scan": 1.991, "hse06": 2.964, "dielectric_dependent_pbe0": 3.898, "dielectric_dependent_pbe0_with_vibrations": 4.025}, "cations": {"Be": {"anions_around": 3.667, "median_bond_angstrom": 1.628}, "Ga": {"anions_around": 4.059, "median_bond_angstrom": 1.886}}, "largest_force_left_ev_angstrom": 0.024, "structure_from_learned_potential": {"lattice_angstrom": [[11.883, 0.0, 0.0], [0.0, 11.883, 0.0], [0.0, 0.0, 11.883]], "sites_fractional": [["O", 0.4599, 0.7619, 0.0535], ["Ga", 0.8867, 0.3432, 0.2392], ["Ga", 0.624, 0.4112, 0.3488], ["Ga", 0.1226, 0.0367, 0.1164], ["O", 0.2753, 0.0906, 0.7762], ["N", 0.4299, 0.1907, 0.9502], ["O", 0.6995, 0.0986, 0.1285], ["O", 0.1039, 0.3979, 0.1797], ["Ga", 0.5345, 0.1464, 0.3687], ["O", 0.4644, 0.3802, 0.3432], ["Ga", 0.1316, 0.1656, 0.6763], ["O", 0.106, 0.1822, 0.1638], ["O", 0.7719, 0.4576, 0.8897], ["Ga", 0.3584, 0.6702, 0.2999], ["N", 0.4334, 0.6102, 0.4258], ["N", 0.2488, 0.2028, 0.5792], ["O", 0.6019, 0.7462, 0.8523], ["Ga", 0.0006, 0.1348, 0.8781], ["Ga", 0.4257, 0.1171, 0.0952], ["O", 0.2805, 0.4198, 0.7605], ["O", 0.8722, 0.4723, 0.6568], ["O", 0.5007, 0.4198, 0.8598], ["Ga", 0.5221, 0.5318, 0.1388], ["O", 0.0127, 0.7611, 0.9408], ["O", 0.4485, 0.8281, 0.4629], ["Ga", 0.4028, 0.515, 0.7709], ["N", 0.1355, 0.2448, 0.9173], ["O", 0.8023, 0.6857, 0.8791], ["Ga", 0.3762, 0.8925, 0.0155], ["Ga", 0.1708, 0.8015, 0.192], ["Be", 0.9528, 0.2069, 0.4304], ["Ga", 0.5888, 0.6361, 0.3951], ["O", 0.6194, 0.9281, 0.5887], ["Ga", 0.0449, 0.6038, 0.9575], ["Ga", 0.9042, 0.4213, 0.8042], ["O", 0.9939, 0.0806, 0.4275], ["Ga", 0.218, 0.5017, 0.1462], ["Ga", 0.8233, 0.5708, 0.3859], ["N", 0.4534, 0.6397, 0.6845], ["Ga", 0.1383, 0.3856, 0.8261], ["O", 0.0802, 0.0104, 0.9654], ["O", 0.6108, 0.5484, 0.264], ["Ga", 0.788, 0.5735, 0.99], ["Ga", 0.3954, 0.458, 0.4642], ["Ga", 0.0913, 0.9649, 0.373], ["O", 0.2546, 0.7677, 0.554], ["O", 0.2479, 0.4593, 0.4968], ["Ga", 0.9676, 0.6204, 0.2108], ["O", 0.4488, 0.3901, 0.594], ["Ga", 0.8571, 0.0113, 0.4018], ["O", 0.6482, 0.0191, 0.8942], ["O", 0.6449, 0.5988, 0.0486], ["O", 0.6957, 0.8377, 0.0915], ["Ga", 0.7158, 0.4888, 0.6156], ["O", 0.899, 0.2694, 0.7935], ["Ga", 0.8902, 0.6242, 0.6486], ["Ga", 0.1094, 0.8122, 0.6252], ["Ga", 0.6032, 0.7415, 0.0074], ["Ga", 0.7593, 0.9504, 0.64], ["Ga", 0.9317, 0.7797, 0.4371], ["O", 0.2824, 0.0545, 0.0522], ["Ga", 0.3776, 0.1168, 0.6303], ["O", 0.9728, 0.7397, 0.6983], ["O", 0.5064, 0.1688, 0.7055], ["O", 0.1881, 0.5703, 0.0079], ["O", 0.2847, 0.8007, 0.305], ["O", 0.4517, 0.1798, 0.2333], ["O", 0.8638, 0.301, 0.0946], ["O", 0.6404, 0.7772, 0.353], ["Ga", 0.907, 0.7929, 0.8316], ["Ga", 0.3181, 0.6685, 0.0241], ["O", 0.5315, 0.3845, 0.1053], ["N", 0.0838, 0.9279, 0.2199], ["Ga", 0.238, 0.3637, 0.6125], ["O", 0.9061, 0.4937, 0.2808], ["Be", 0.7184, 0.0542, 0.259], ["O", 0.8049, 0.9495, 0.2658], ["O", 0.7616, 0.0936, 0.7083], ["N", 0.2377, 0.8128, 0.0381], ["O", 0.8565, 0.0956, 0.932], ["N", 0.3038, 0.3555, 0.089], ["N", 0.0303, 0.4948, 0.8504], ["O", 0.3494, 0.9663, 0.6105], ["O", 0.4004, 0.8817, 0.8531], ["O", 0.9122, 0.6364, 0.498], ["Ga", 0.2718, 0.1511, 0.9174], ["O", 0.6621, 0.2428, 0.9209], ["Ga", 0.646, 0.9807, 0.0456], ["N", 0.687, 0.5222, 0.4614], ["Ga", 0.3945, 0.6991, 0.556], ["Ga", 0.6505, 0.3743, 0.8404], ["O", 0.2416, 0.2682, 0.3188], ["O", 0.1013, 0.3222, 0.6853], ["O", 0.5967, 0.0112, 0.3318], ["O", 0.6189, 0.25, 0.4593], ["Be", 0.753, 0.2402, 0.4197], ["O", 0.3864, 0.6216, 0.8939], ["O", 0.8538, 0.2412, 0.5158], ["O", 0.1191, 0.6489, 0.2092], ["O", 0.238, 0.0151, 0.4018], ["O", 0.7505, 0.3329, 0.3186], ["Ga", 0.4356, 0.3482, 0.9896], ["Ga", 0.3704, 0.3166, 0.2315], ["Be", 0.7782, 0.0349, 0.8357], ["O", 0.7297, 0.6381, 0.6775], ["Ga", 0.4524, 0.7384, 0.8067], ["O", 0.4239, 0.1396, 0.4716], ["Be", 0.702, 0.6895, 0.7931], ["Ga", 0.5854, 0.8983, 0.4444], ["Ga", 0.306, 0.8893, 0.4651], ["N", 0.8653, 0.7121, 0.2987], ["N", 0.1645, 0.8492, 0.7676], ["N", 0.6825, 0.3466, 0.6834], ["Ga", 0.2738, 0.1647, 0.4272], ["Ga", 0.5549, 0.1412, 0.8574], ["O", 0.7739, 0.1302, 0.3529], ["N", 0.0621, 0.8495, 0.4779], ["Ga", 0.1312, 0.8631, 0.9212], ["N", 0.3637, 0.5861, 0.1659], ["Ga", 0.8156, 0.2343, 0.6673], ["Ga", 0.5586, 0.2835, 0.6056], ["Ga", 0.7536, 0.8083, 0.2422], ["O", 0.0252, 0.0821, 0.7344], ["Be", 0.1105, 0.2802, 0.2667], ["Ga", 0.7783, 0.1968, 0.0268], ["O", 0.9229, 0.5869, 0.0633], ["O", 0.4923, 0.9802, 0.0768], ["Ga", 0.1519, 0.2947, 0.0675], ["Ga", 0.2908, 0.932, 0.7484], ["O", 0.8176, 0.9084, 0.7843], ["O", 0.9954, 0.2811, 0.3347], ["O", 0.829, 0.8996, 0.5049]]}, "structure_after_r2scan": {"lattice_angstrom": [[11.911, 0.142, -0.084], [0.142, 12.109, 0.114], [-0.084, 0.114, 11.605]], "sites_fractional": [["O", 0.4614, 0.7582, 0.0619], ["Ga", 0.8859, 0.3457, 0.2406], ["Ga", 0.6252, 0.416, 0.3407], ["Ga", 0.1251, 0.0409, 0.1164], ["O", 0.2815, 0.087, 0.779], ["N", 0.4318, 0.1906, 0.9541], ["O", 0.6964, 0.0952, 0.1285], ["O", 0.1064, 0.3982, 0.1762], ["Ga", 0.5389, 0.1423, 0.3736], ["O", 0.4667, 0.3842, 0.3411], ["Ga", 0.1322, 0.1765, 0.6743], ["O", 0.1089, 0.1841, 0.1631], ["O", 0.7706, 0.4559, 0.8912], ["Ga", 0.3544, 0.6705, 0.295], ["N", 0.4345, 0.6124, 0.4236], ["N", 0.2529, 0.2069, 0.58], ["O", 0.6013, 0.7482, 0.85], ["Ga", 0.9997, 0.1377, 0.875], ["Ga", 0.4274, 0.1112, 0.0993], ["O", 0.2789, 0.4253, 0.7572], ["O", 0.8719, 0.4712, 0.6583], ["O", 0.5001, 0.4173, 0.859], ["Ga", 0.5177, 0.5351, 0.1303], ["O", 0.0132, 0.7613, 0.9445], ["O", 0.45, 0.8284, 0.4641], ["Ga", 0.4018, 0.5155, 0.7715], ["N", 0.1394, 0.2468, 0.9118], ["O", 0.8032, 0.6845, 0.8755], ["Ga", 0.3769, 0.8874, 0.0198], ["Ga", 0.1648, 0.8032, 0.1925], ["Be", 0.9536, 0.2041, 0.4316], ["Ga", 0.5887, 0.6364, 0.3926], ["O", 0.6179, 0.9327, 0.5905], ["Ga", 0.0418, 0.6041, 0.9561], ["Ga", 0.9033, 0.4178, 0.8089], ["O", 0.9918, 0.0785, 0.4267], ["Ga", 0.2232, 0.4948, 0.1399], ["Ga", 0.8244, 0.5717, 0.3879], ["N", 0.4543, 0.6368, 0.6846], ["Ga", 0.1383, 0.3895, 0.8208], ["O", 0.0814, 0.0141, 0.9628], ["O", 0.6065, 0.553, 0.2582], ["Ga", 0.7864, 0.5722, 0.9881], ["Ga", 0.3986, 0.4633, 0.4615], ["Ga", 0.0889, 0.9634, 0.373], ["O", 0.2572, 0.7739, 0.5588], ["O", 0.2501, 0.4624, 0.4872], ["Ga", 0.9678, 0.6192, 0.2119], ["O", 0.4485, 0.3911, 0.5947], ["Ga", 0.857, 0.0099, 0.4051], ["O", 0.6496, 0.0215, 0.8928], ["O", 0.6434, 0.5988, 0.0421], ["O", 0.6962, 0.8364, 0.0898], ["Ga", 0.717, 0.4872, 0.6157], ["O", 0.9027, 0.2688, 0.7966], ["Ga", 0.8904, 0.6208, 0.6555], ["Ga", 0.1065, 0.8114, 0.6256], ["Ga", 0.6027, 0.7426, 0.0088], ["Ga", 0.7575, 0.9539, 0.6423], ["Ga", 0.9287, 0.7769, 0.4379], ["O", 0.2836, 0.0557, 0.0559], ["Ga", 0.38, 0.1156, 0.6347], ["O", 0.972, 0.7362, 0.7007], ["O", 0.5081, 0.1712, 0.7061], ["O", 0.1865, 0.5727, 0.0042], ["O", 0.2833, 0.8005, 0.3034], ["O", 0.4558, 0.1806, 0.2346], ["O", 0.8636, 0.2963, 0.0957], ["O", 0.642, 0.7754, 0.3558], ["Ga", 0.9053, 0.7926, 0.8331], ["Ga", 0.3115, 0.6701, 0.0231], ["O", 0.5357, 0.3896, 0.1041], ["N", 0.0811, 0.9316, 0.2169], ["Ga", 0.2416, 0.3661, 0.6057], ["O", 0.9057, 0.4929, 0.282], ["Be", 0.7144, 0.0495, 0.2605], ["O", 0.8032, 0.9465, 0.2684], ["O", 0.7638, 0.0952, 0.7083], ["N", 0.2371, 0.8139, 0.039], ["O", 0.8582, 0.096, 0.9341], ["N", 0.3062, 0.3551, 0.0878], ["N", 0.0272, 0.495, 0.8496], ["O", 0.3502, 0.9685, 0.6126], ["O", 0.3973, 0.8742, 0.8548], ["O", 0.9121, 0.6358, 0.5017], ["Ga", 0.2755, 0.1527, 0.918], ["O", 0.6623, 0.2428, 0.9237], ["Ga", 0.646, 0.9788, 0.0457], ["N", 0.6881, 0.5205, 0.4577], ["Ga", 0.3949, 0.6999, 0.5534], ["Ga", 0.6506, 0.3741, 0.8424], ["O", 0.2433, 0.2674, 0.3186], ["O", 0.102, 0.3305, 0.6765], ["O", 0.5949, 0.0078, 0.3302], ["O", 0.6187, 0.2444, 0.4625], ["Be", 0.7505, 0.2368, 0.419], ["O", 0.3882, 0.6201, 0.8978], ["O", 0.8539, 0.2393, 0.5144], ["O", 0.1148, 0.6551, 0.2093], ["O", 0.2341, 0.0154, 0.4032], ["O", 0.7482, 0.3307, 0.3163], ["Ga", 0.4393, 0.3444, 0.9916], ["Ga", 0.3721, 0.3143, 0.235], ["Be", 0.7798, 0.0366, 0.8385], ["O", 0.7277, 0.6348, 0.6753], ["Ga", 0.4515, 0.7345, 0.8069], ["O", 0.4241, 0.1319, 0.4717], ["Be", 0.6999, 0.6896, 0.7899], ["Ga", 0.5858, 0.8953, 0.4449], ["Ga", 0.3095, 0.894, 0.4699], ["N", 0.8644, 0.7095, 0.2982], ["N", 0.1591, 0.8562, 0.7672], ["N", 0.6842, 0.3461, 0.6839], ["Ga", 0.2744, 0.1606, 0.4274], ["Ga", 0.5564, 0.1447, 0.8604], ["O", 0.7678, 0.1262, 0.3546], ["N", 0.0584, 0.8457, 0.4745], ["Ga", 0.1267, 0.8661, 0.923], ["N", 0.3592, 0.5835, 0.1634], ["Ga", 0.8159, 0.2336, 0.6688], ["Ga", 0.5595, 0.2851, 0.6065], ["Ga", 0.7536, 0.8088, 0.2435], ["O", 0.0274, 0.0918, 0.7273], ["Be", 0.1114, 0.2811, 0.2665], ["Ga", 0.7791, 0.1929, 0.0308], ["O", 0.9216, 0.5855, 0.0622], ["O", 0.4927, 0.9758, 0.0767], ["Ga", 0.1554, 0.2945, 0.0649], ["Ga", 0.2872, 0.9323, 0.75], ["O", 0.8196, 0.9119, 0.7892], ["O", 0.9977, 0.2797, 0.3361], ["O", 0.8287, 0.8982, 0.5093]]}, "run_times": ["r²SCAN and HSE06 on the channel's crystal in our DFT code (4 atoms): 11 s on 16 vCPUs (Intel Xeon).", "melt, quench and vibrations of the glass with PET-MAD, 6 runs (132 atoms): 1,112 to 2,345 s each on 4 vCPUs (AMD EPYC, Intel Xeon).", "r²SCAN relaxation of the glass in our DFT code, 6 runs (132 atoms): 238 to 666 s each on 16 vCPUs (AMD EPYC).", "levels of the glass in our DFT code, once with HSE06 and twice with dielectric-dependent PBE0, 6 runs (132 atoms): 430 to 1,389 s each on 16 vCPUs (AMD EPYC, Intel Xeon).", "melt and quench of the insulator on the channel with PET-MAD, 10 runs (313 atoms): 888 to 1,749 s each on 16 vCPUs (AMD EPYC, Intel Xeon).", "r²SCAN relaxation of the stack in our DFT code, 10 runs (403 atoms): 403 to 1,010 s each on 16 vCPUs (AMD EPYC, Intel Xeon)."]}